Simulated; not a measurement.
{"formula": "Ba3ZrAs3", "space_group": "Cmce", "property": "Bader charges", "method": {"name": "r²SCAN+rVV10, with Bader's analysis of the density", "program": "our DFT code", "known_error": "In our tests on over 100 crystals, our DFT code's and VASP's mean charges of an element differed by 0.01 e in the median, and by about 0.3 e at most, in perchlorates, where our DFT code's match a calculation with all the electrons."}, "notes": ["A Bader charge is not an oxidation state: in a salt it's usually smaller, and in an alloy it also counts how the atoms share the space.", "Our own script averages the atoms' charges, and gives any maximum of the density on a bond between two like atoms of a non-metal or metalloid to those atoms."], "caution": "The crystal's structure or ground state is in some doubt; see the notes after the results.", "values": {"mean_charges_e": {"Ba": 1.3, "Zr": 1.4, "As": -1.76}, "mean_basin_volumes_Å3": {"Ba": 30.7, "Zr": 17.3, "As": 43.4}}, "structure": {"cell": {"a": 19.843, "b": 7.207, "c": 13.411}, "sites": [["Ba", "8f", 0, 0.1565, 0.161], ["Ba", "16g", 0.1756, 0.1672, 0.8661], ["Zr", "8d", 0.415, 0, 0], ["As", "8f", 0, 0.2211, 0.4029], ["As", "16g", 0.1587, 0.2011, 0.6208]], "relaxed_in": "r²SCAN+rVV10", "starting_structure": "a calculated one from the Alexandria database"}, "ground_state": {"method": "r²SCAN+rVV10", "program": "our DFT code", "energy_above_hull_meV_per_atom": 53, "magnetic_order": "none"}, "notes_on_the_results": {"notes": ["The remaining notes are on the crystal's structure and ground state.", "In r²SCAN+rVV10, a gap as narrow as this crystal's is often half the real one, or less."]}, "run_times": {"this_property": ["Our DFT code, r²SCAN+rVV10 single point with Bader charges (28 atoms, 120 k-points): 74 s on 16 vCPUs (Intel Xeon)."]}}